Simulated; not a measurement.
{"formula": "Sr3Ag5In6", "space_group": "Pmmn", "property": "Bader charges", "method": {"name": "r²SCAN, with Bader's analysis of the density", "program": "our DFT code", "known_error": "In our tests on over 100 crystals, our DFT code's and VASP's mean charges of an element differed by 0.01 e in the median, and by about 0.3 e at most, in perchlorates, where our DFT code's match a calculation with all the electrons."}, "notes": ["Sites are numbered by element in the order of the structure's list, and are given only where an element's atoms differ by 0.05 e or more.", "A Bader charge is not an oxidation state: in a salt it's usually smaller, and in an alloy it also counts how the atoms share the space.", "Our own script averages the atoms' charges, and gives any maximum of the density on a bond between two like atoms of a non-metal or metalloid to those atoms.", "Electrons between the atoms, as in an electride, count as an atom's unless the density has a maximum there."], "values": {"mean_charges_e": {"Sr": 1.37, "Ag": -0.65, "In": -0.14}, "charges_of_unlike_sites_e": {"Sr1": 1.41, "Sr2": 1.35, "Ag1": -0.48, "Ag2": -0.59, "Ag3": -0.79, "In1": -0.06, "In2": -0.04, "In3": -0.21, "In4": -0.17}, "mean_basin_volumes_Å3": {"Sr": 20.1, "Ag": 25.4, "In": 26.7}}, "structure": {"origin_choice": 2, "cell": {"a": 4.733, "b": 14.148, "c": 10.378}, "sites": [["Sr", "2a", 0.25, 0.25, 0.2349], ["Sr", "4e", 0.25, 0.5521, 0.2578], ["Ag", "2a", 0.25, 0.25, 0.7172], ["Ag", "4e", 0.25, 0.1349, 0.9526], ["Ag", "4e", 0.25, 0.5914, 0.639], ["In", "2b", 0.25, 0.75, 0.0804], ["In", "2b", 0.25, 0.75, 0.4648], ["In", "4e", 0.25, 0.1016, 0.5153], ["In", "4e", 0.25, 0.5709, 0.9145]], "relaxed_in": "r²SCAN", "starting_structure": "a calculated one from the Alexandria database"}, "ground_state": {"method": "r²SCAN", "program": "our DFT code", "energy_above_hull_meV_per_atom": 31, "magnetic_order": "none"}, "run_times": {"this_property": ["Our DFT code, r²SCAN single point with Bader charges (28 atoms, 144 k-points): 70 s on 16 vCPUs (Intel Xeon)."]}}